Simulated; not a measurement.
{"formula": "Ca8Pd2Al", "space_group": "C2/m", "property": "relaxed structure and formation energy", "method": {"name": "r²SCAN", "program": "dft", "known_error": "On alloys and other crystals with few anions or none in our tests, it missed measured formation enthalpies by 0.05 eV per atom and volumes by 1.5% on average. Its competing phases and elements may have used any of our builds. Put on one zero, their energies agreed within 0.13 meV per atom in nine of ten, but about one magnetic run in fifty ended in another state."}, "notes": ["A learned potential took the relaxation's first steps, and DFT finished it. No distortion of lower symmetry was looked for, except any that an order of spins or orbitals brings, so the crystal may be unstable against one.", "The hull is built from a list of measured and predicted phases of these elements, in the same method. Most of those were relaxed by a learned potential and then loosely by DFT, which in a few left the potential's cell as it was.", "In our tests the cohesive energies of 22 transition metals missed by 0.4 eV per atom on average, and a compound carries its elements' errors in proportion.", "The states at the Fermi level are averaged over about 0.1 eV.", "A label such as Ca1 counts that element's sites, in the structure's order.", "The formation energy is relative to fcc Ca, fcc Pd (ferromagnetic in r²SCAN, unlike the real metal; the moments lower that metal by about 10 meV per Pd atom) and fcc Al.", "Our list of phases has no other structure of this formula, so none was compared."], "values": {"formation_energy_eV_per_atom": -0.3, "energy_above_hull_meV_per_atom": 69, "cohesive_energy_eV_per_atom": 2.89, "band_gap_eV": 0.0, "states_at_fermi_level_per_eV_per_atom": 0.59, "unenhanced_sommerfeld_coefficient_mJ_per_K2_per_mol_of_atoms": 1.39, "density_g_per_cm3": 2.72, "volume_Å3_per_atom": 31.13, "magnetic_order": "none", "dimensions_of_bonding": 3, "is_polar": false, "nearest_neighbours_Å": {"Ca–Pd": 3.02, "Ca–Al": 3.26}, "neighbours": {"Ca1": "2 Pd at 3.02 Å, 1 Al at 3.26 Å and 8 Ca at 3.63 to 3.93 Å", "Ca2": "2 Pd at 3.09 Å, 1 Al at 3.33 Å and 8 Ca at 3.54 to 3.93 Å", "Ca3": "2 Pd at 3.04 Å (108° apart), 8 Ca at 3.44 to 3.90 Å and 2 Al at 3.75 and 3.78 Å", "Pd": "8 Ca (2 at 3.02, 4 at 3.04 and 2 at 3.09 Å) [square antiprism]", "Al": "12 Ca (4 at 3.26 to 3.33 and 8 at 3.75 to 3.78 Å) [cuboctahedron]"}, "lowest_mixture_of_other_formulas": [{"formula": "Ca5Pd2", "space_group": "C2/c", "share_of_atoms": 0.424, "formation_energy_eV_per_atom": -0.484, "structure_is_from": "the Materials Project"}, {"formula": "Ca8Al3", "space_group": "P-1", "share_of_atoms": 0.333, "formation_energy_eV_per_atom": -0.185, "structure_is_from": "the Materials Project"}, {"formula": "Ca3Pd", "space_group": "Pnma", "share_of_atoms": 0.242, "formation_energy_eV_per_atom": -0.424, "structure_is_from": "the Materials Project"}], "energy_above_that_mixture_meV_per_atom": 69}, "structure": {"cell": {"a": 9.174, "b": 13.534, "c": 5.69, "beta": 104.23}, "sites": [["Ca", "4g", 0, 0.2412, 0], ["Ca", "4i", 0.3736, 0, 0.193], ["Ca", "8j", 0.1936, 0.1308, 0.5803], ["Pd", "4h", 0, 0.3164, 0.5], ["Al", "2a", 0, 0, 0]], "relaxed_in": "r²SCAN", "before_relaxation": {"source": "a calculated one from the Alexandria database", "space_group": "C2/m", "cell": {"a": 9.155, "b": 13.541, "c": 5.735, "beta": 104.53}, "sites": [["Ca", "4g", 0, 0.2401, 0], ["Ca", "4i", 0.374, 0, 0.1926], ["Ca", "8j", 0.1948, 0.1303, 0.5822], ["Pd", "4h", 0, 0.3159, 0.5], ["Al", "2a", 0, 0, 0]]}}, "notes_on_the_results": {"notes": ["No moments survive from a start with parallel spins."]}, "run_times": {"relaxation_and_ground_state": ["The learned potential PET-MAD, first guess at the structure, which DFT may not use (11 atoms): 11 s on 4 vCPUs (AMD EPYC).", "r²SCAN single point, 2 runs (11 atoms): 14 s (96 k-points, light settings) and 29 s (30 k-points, spin-polarised) on 4 vCPUs (Intel Xeon).", "r²SCAN single point, 2 runs (11 atoms): 14 s (288 k-points) and 16 s (96 k-points, spin-polarised, light settings) on 16 vCPUs (AMD EPYC).", "r²SCAN relaxation (11 atoms, 128 k-points, 5 steps): 15 s on 16 vCPUs (AMD EPYC).", "r²SCAN single point with band energies (11 atoms, 144 k-points, bands at 219 k-points): 17 s on 16 vCPUs (AMD EPYC).", "Together these used 20 vCPU-minutes."]}}